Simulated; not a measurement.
{"formula": "Ti3Ir4Al", "space_group": "Pmma", "property": "plasma frequency and Fermi velocity", "method": {"name": "r²SCAN", "program": "The DFT code and BoltzTraP2 26.3.1", "known_error": "In our tests on 28 metals, its plasma frequencies missed the measured ones by 13% in the median and were mostly too high, most of all in the magnets Fe and FeSn, at 1.7 and 2.6 times the measured."}, "notes": ["BoltzTraP2 interpolated the bands from 413 irreducible k-points. The sums over the Fermi surface are at 300 K, without spin–orbit coupling. The plasma frequency is Drude's, unscreened. All electrons are taken to have one mean free path λ, which isn't calculated. Correlations that make electrons heavier are left out."], "values": {"plasma_frequency_eV": 3.55, "rms_fermi_velocity_1e5_m_per_s": 3.13, "resistivity_times_mean_free_path_1e-16_ohm_m2": 13.0, "lowest_plasma_frequency_eV": 2.16, "highest_plasma_frequency_eV": 4.15, "resistivity_times_mean_free_path_along_best_axis_1e-16_ohm_m2": 9.83, "resistivity_times_mean_free_path_along_worst_axis_1e-16_ohm_m2": 29.9}, "structure": {"cell": {"a": 8.899, "b": 5.82, "c": 4.517}, "sites": [["Ti", "2a", 0, 0, 0], ["Ti", "2e", 0.25, 0, 0.4434], ["Ti", "2f", 0.25, 0.5, 0.4289], ["Ir", "4h", 0, 0.2488, 0.5], ["Ir", "4k", 0.25, 0.2526, 0.9273], ["Al", "2b", 0, 0.5, 0]], "relaxed_in": "r²SCAN", "starting_structure": "a calculated one from the Alexandria database"}, "ground_state": {"method": "r²SCAN", "program": "dft", "energy_above_hull_meV_per_atom": 69, "magnetic_order": "none"}, "notes_on_the_results": {"notes": ["The plasma frequency is 4.15 eV along c, 4.00 along a and 2.16 along b, with a root mean square of 3.55. On their own k-mesh, these sums have 0.72 states per eV and atom at the Fermi level.", "The resistivity times λ is 9.83 × 10⁻¹⁶ Ω m² along c, 10.4 along a and 29.9 along b, with a harmonic mean of 13.0."]}, "run_times": {"this_property": ["r²SCAN single point with band energies, 5 runs (16 atoms, 180 k-points): from 7 s (bands at 69 k-points) to 41 s (bands at 320 k-points) on 16 vCPUs, summing to 2.2 min.", "BoltzTraP2, band interpolation and Boltzmann transport, 3 runs (16 atoms): from 3 s (8 bands, 69 irreducible k-points) to 4 s (9 bands, 413 irreducible k-points) on 4 vCPUs (AMD EPYC), summing to 10 s.", "Together these used 35 vCPU-minutes."]}}